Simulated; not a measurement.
{"formula": "V3O4F2", "space_group": "P-1", "property": "relaxed structure and formation energy", "method": {"name": "r²SCAN+U (U = 1 eV on V)", "program": "dft", "known_error": "On oxides and halides with a U in our tests, it missed measured formation enthalpies by 0.03 eV per atom and volumes by 1% on average. Its competing phases and elements may have used any of our builds. Put on one zero, their energies agreed within 0.13 meV per atom in nine of ten, but about one magnetic run in fifty ended in another state."}, "notes": ["A learned potential took the relaxation's first steps, and DFT finished it. No distortion of lower symmetry was looked for, except any that an order of spins or orbitals brings, so the crystal may be unstable against one.", "The hull is built from a list of measured and predicted phases of these elements, in the same method. Most of those were relaxed by a learned potential and then loosely by DFT, which in a few left the potential's cell as it was.", "The energies of the metals with a U, and of O₂, F₂ and Cl₂, each have a shift that is fitted to measured formation enthalpies.", "In our tests on fluorides of Cr and Co, the method favoured the metal's higher valence by about 0.2 eV per metal atom, which bears on the energy above the hull.", "A label such as V1 counts that element's sites, in the structure's order.", "The formation energy is relative to V's fitted energy, O₂'s fitted energy and F₂'s fitted energy.", "In our tests on oxides, the gap in r²SCAN with a U missed measured ones by 0.5 eV on average, and was about as often too wide as too narrow.", "r²SCAN+U can choose the wrong magnetic order, or give one to a crystal that really has none."], "caution": "Some of these results are doubtful; see the notes after them.", "values": {"formation_energy_eV_per_atom": -2.711, "energy_above_hull_meV_per_atom": 18, "band_gap_eV": 0.51, "gap_is_direct": false, "least_direct_gap_eV": 0.6, "density_g_per_cm3": 4.42, "volume_Å3_per_atom": 10.63, "magnetic_order": "ferromagnetic", "kind_of_order_is_decided_in_this_method": true, "net_moment_μB_per_formula_unit": 5.0, "dimensions_of_bonding": 3, "is_polar": false, "nearest_neighbours_Å": {"V–O": 1.73, "V–F": 2.04}, "neighbours": {"V1 and V2": "4 O at 1.98 to 2.02 Å and 2 F at 2.04 to 2.05 Å [VO₄F₂ octahedron, angles 78 to 102°]", "V3": "4 O at 1.88 to 2.05 Å and 2 F at 2.06 and 2.07 Å [VO₄F₂ octahedron, angles 80 to 103°]", "V4": "4 O at 1.73 to 2.01 Å and 2 F at 2.08 and 2.11 Å [VO₄F₂ octahedron, uneven bonds, angles 79 to 105°]", "O1 and O4": "3 V at 1.88 to 2.02 Å", "O2": "3 V (1 at 1.73, 1 at 1.99 and 1 at 2.05 Å)", "O3": "3 V (1 at 1.86, 1 at 1.89 and 1 at 2.01 Å)", "F1 and F2": "3 V at 2.04 to 2.11 Å"}, "shortest_distances_of_other_pairs_Å": {"V–V": 2.99}, "lowest_mixture_of_other_formulas": [{"formula": "V2O3F", "space_group": "Imma", "share_of_atoms": 0.667, "formation_energy_eV_per_atom": -2.67, "structure_is_from": "the Materials Project"}, {"formula": "VOF", "space_group": "Pmn2_1", "share_of_atoms": 0.333, "formation_energy_eV_per_atom": -2.847, "structure_is_from": "our own calculations"}], "energy_above_that_mixture_meV_per_atom": 18}, "structure": {"cell": {"a": 4.572, "b": 5.524, "c": 7.591, "alpha": 86.08, "beta": 89.93, "gamma": 90.05}, "sites": [["V", "1a", 0, 0, 0], ["V", "1e", 0.5, 0.5, 0], ["V", "2i", 0.0323, 0.6766, 0.3331], ["V", "2i", 0.448, 0.1754, 0.3441], ["O", "2i", 0.1894, 0.7016, 0.1033], ["O", "2i", 0.2102, 0.3729, 0.4396], ["O", "2i", 0.3001, 0.8813, 0.4396], ["O", "2i", 0.3105, 0.2003, 0.1099], ["F", "2i", 0.2082, 0.0253, 0.7618], ["F", "2i", 0.2972, 0.5362, 0.7592]], "relaxed_in": "r²SCAN+U (U = 1 eV on V)", "before_relaxation": {"source": "a calculated one from the Materials Project", "space_group": "P-1", "cell": {"a": 4.677, "b": 5.626, "c": 7.704, "alpha": 85.88, "beta": 89.93, "gamma": 89.96}, "sites": [["V", "1a", 0, 0, 0], ["V", "1e", 0.5, 0.5, 0], ["V", "2i", 0.0293, 0.674, 0.3328], ["V", "2i", 0.4477, 0.1715, 0.344], ["O", "2i", 0.1893, 0.7004, 0.1021], ["O", "2i", 0.2077, 0.3681, 0.4399], ["O", "2i", 0.303, 0.8782, 0.4388], ["O", "2i", 0.3106, 0.1986, 0.1108], ["F", "2i", 0.2087, 0.0261, 0.7612], ["F", "2i", 0.2993, 0.5383, 0.7582]]}}, "notes_on_the_results": {"notes": ["Through its 4 O and 2 F, each V shares edges with 2 V, and corners with 8 V (V–O/F–V 126 to 136°).", "Another structure of this formula, one from the Materials Project in space group Pmn2_1, lies 17 meV per atom below the crystal. That structure has a formation energy of −2.728 eV per atom and 10.5 Å³ per atom, and is listed with 18 atoms in its primitive cell. On its own mesh of k-points, that structure's gap is 0.2 eV in r²SCAN+U (a full calculation may find another magnetic order, and a gap that differs by about 1 eV).", "Occupations of the d shells' natural orbitals, out of 1 for each spin, with U = 1 eV on V: V1, majority 0.98, 0.97, 0.32, 0.17, 0.16 and minority 0.23, 0.15, 0.10, 0.06 × 2; V2, majority 0.98, 0.96, 0.32, 0.17 × 2 and minority 0.23, 0.15, 0.10, 0.06, 0.05; V3, majority 0.97, 0.93, 0.30, 0.20, 0.18 and minority 0.22, 0.18, 0.12, 0.07 × 2; V4, majority 0.98, 0.36, 0.32, 0.29, 0.26 and minority 0.28, 0.25, 0.17, 0.16, 0.09.", "The electrons with a U may settle in several states, and this is the lowest that a search found in this cell.", "The band gap is indirect, from the zone-boundary point k = (0, 0.5, 0) to a point near k = (0.07, −0.1, 0.45). Both edges of the gap belong to the majority spin. The least direct gap within one spin lies at a point near k = (0.1, −0.08, 0.41). Here k is in the reciprocal axes of the conventional cell."]}, "run_times": {"relaxation_and_ground_state": ["The learned potential PET-OMat, first guess at the structure, which DFT may not use (18 atoms): 12 s on 4 vCPUs (AMD EPYC).", "r²SCAN+U single point, 41 runs (spin-polarised): from 7 s (18 atoms, 72 k-points, light settings) to 38 s (18 atoms, 192 k-points) on 16 vCPUs (AMD EPYC), summing to 9.7 min.", "r²SCAN+U single point, 3 runs (18 atoms, light settings): from 10 s (72 k-points) to 11 s (24 k-points, spin-polarised) on 4 vCPUs (AMD EPYC), summing to 32 s.", "r²SCAN+U search for the lowest filling of the orbitals, 2 runs (18 atoms, 18 k-points, spin-polarised, light settings): 18 to 67 s each on 4 vCPUs (AMD EPYC).", "r²SCAN+U relaxation, 6 runs (spin-polarised): from 29 s (18 atoms, 192 k-points, 2 steps) to 1.9 min (36 atoms, 48 k-points, 10 steps) on 16 vCPUs (AMD EPYC), summing to 5.8 min.", "r²SCAN+U single point with band energies, 3 runs (18 atoms, 192 k-points, spin-polarised): from 21 s (bands at 30 k-points) to 27 s (bands at 60 k-points) on 16 vCPUs, summing to 75 s.", "Together these used 4.6 vCPU-hours."]}}